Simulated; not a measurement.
{"property": "adsorption energy", "adsorbate": "NH3", "adsorbate_name": "ammonia", "adsorbate_formula": "H3N", "surface": "Mo(110), with half a layer of O in threefold hollows (2×1)", "series": ["Adsorption of the hydrides of C, N, O and F on Mo(110), with half a layer of O in threefold hollows (2×1), changing the element", "Adsorption of the hydrides of group 15 on Mo(110), with half a layer of O in threefold hollows (2×1), changing the element", "Adsorption of ammonia and the methylamines on Mo(110), with half a layer of O in threefold hollows (2×1), changing the number of methyl groups", "Adsorption of ammonia and the primary amines, RNH2, on Mo(110), with half a layer of O in threefold hollows (2×1), changing the group R", "Adsorption of NHx on Mo(110), with half a layer of O in threefold hollows (2×1), changing the number of H", "Adsorption of NH3 on metals with adsorbed O, changing the metal, with its usual cover of O", "Adsorption of NH3 on the metals, nitrides and oxides that meet in selective deposition, changing the surface"], "definition": "The energy of the slab with one adsorbate, less those of the relaxed clean slab and the free adsorbate, so that a negative one means binding. It has no zero-point, thermal or spin–orbit term.", "method": "Plane-wave PAW DFT, with a dipole correction and Gaussian smearing of 0.2 eV, extrapolated to none. r²SCAN+rVV10 relaxed the slabs at a cutoff of 570 eV with a Γ-centred 3×3 mesh. rev-vdW-DF2, vdW-DF2 and RPBE each relaxed the lowest structure and its references again, with no search of its own (so a looser form may be lower in it) and with the slab scaled to its own lattice, at 510 eV (570 for vdW-DF2). The free adsorbate is in a box, at Γ with 0.01 eV of smearing. The DFT code's cutoffs are the middle of a smooth edge, and its single points have its search for lower electronic states. The slab's runs have no spin.", "slab": "The slab was cut from the bulk crystal, with 4 atomic layers. The lowest 2 are held at the bulk's places. Its cell has 64 Mo and 8 O, and one adsorbate on one side, which is 0.89 per nm².", "search": "The learned potential PET-MAD with D3 and another learned potential proposed poses from 208 starts and 48 further moves. DFT took a few steps in 10 trials, and went on to relax 3. The search was for the whole molecule, and didn't look for its reactions, whose products may lie much lower. Starts were put in contact, so a barrier may lie between the gas and a structure here.", "known_errors": "This sort of face wasn't checked against measurements. On others r²SCAN+rVV10 mostly bound small adsorbates too strongly, with mean errors of 23% for atoms, radicals and CO on bare metals, 31% for other molecules there and 41% on bare conducting compounds. Against the RPA on its own structures, on Cu, Ru, Mo and TiN, r²SCAN+rVV10 bound molecules more strongly by 0.42 eV on average (44%, in 38 cases), and atoms and radicals by 0.45 eV (12%, in 17). rev-vdW-DF2 did so by 21% and 13%. In 70 random cases, two searches that were at least as thorough as this one differed by over 0.05 eV in five (by up to 1.2 eV, or about 50%), and in a sixth only one of them found a minimum with the molecule whole. So a lower structure is missed in a few per cent or more. In 25 cases, 1.3 to 2 times the area moved the energy by 0.02 eV on average (1%), and 0.19 at most. On ten metallic faces two more held layers moved CO's and O's energies by 0.06 eV on average (2%), and by 0.13 at most.", "notes": ["The pattern of O is borrowed from W(110)."], "adsorption_energy_eV": {"r²SCAN+rVV10": -1.19, "rev-vdW-DF2": -1.1, "vdW-DF2": -0.89, "RPBE": -0.57}, "agreement": "The 4 functionals agree on the sign. They span 0.62 eV, or 52% of r²SCAN+rVV10's value.", "log10_of_the_desorption_rate_per_s": {"about": "Only an estimate, which takes the binding energy for the barrier. Its prefactor of 1e15 per second is assumed, and could be off by two or three powers of ten. Each 0.1 eV of error in the energy is about another, and r²SCAN+rVV10 mostly binds too strongly, so the true rate is probably higher, and may lie outside the range. A reaction may come first.", "150 °C": {"r²SCAN+rVV10": 1, "range_over_the_functionals": [1, 8]}, "300 °C": {"r²SCAN+rVV10": 5, "range_over_the_functionals": [5, 10]}}, "in_r²SCAN+rVV10": {"geometry": {"about": "A bond here is a distance within 0.4 Å of the sum of two covalent radii, or 0.3 Å with H.", "binding": "Its N is bonded to 1 Mo of the surface.", "bonds_to_the_surface": {"adsorbate N (which had bonds to 3 H) to surface Mo (which had 1 O among its neighbours)": {"ang": [2.3], "bond_index_ICOBI": [0.34]}}, "height_of_its_lowest_N_over_the_outermost_O_ang": 1.21, "its_most_changed_bonds_free_and_adsorbed_ang": {"N–H": [[1.013, 1.019], [1.013, 1.017], [1.013, 1.016]]}, "angles_free_and_adsorbed_deg": {"at its bonded N": [[106.4, 106.5, 106.5], [106.7, 108.7, 109.0]]}, "largest_move_in_the_slab_but_for_H_ang": {"Mo": 0.16}, "shortest_distance_to_its_periodic_images_ang": 9.24}, "parts_of_the_energy_eV": {"straining_the_slab": 0.21, "straining_the_adsorbate": 0.01, "joining_the_two_in_those_shapes": -1.41}, "rVV10's_term_within_the_whole_eV": -0.19, "bader_charges_e": {"net_on_the_adsorbate's_atoms": 0.12, "at_its_closest_bonds_before_and_after": {"adsorbate N (which had bonds to 3 H)": [-1.05, -1.12], "surface Mo (which had 1 O among its neighbours)": [0.37, 0.54]}}, "dipole_of_the_free_adsorbate_debye": 1.5, "work_function_clean_and_covered_eV": [5.17, 4.36], "d_band_centre_of_the_clean_site_from_the_fermi_level_eV": {"Mo": -0.37}, "vibrations": {"about": "Harmonic and unscaled. The slab is fixed. Modes against the surface are rough, and those under 100 cm⁻¹ aren't listed.", "free_per_cm": [3594, 3594, 3467, 1668, 1667, 1039], "adsorbed_per_cm": [3541, 3519, 3405, 1637, 1631, 1220, 660, 588, 323, 198, 178], "change_of_zero_point_energy_on_adsorption_eV": 0.12}, "structure": {"about": "In Å, from the slab's nearest atom, with z along the outward normal.", "cell_ang": [[10.891, 0.0, 0.0], [-3.63, 10.268, 0.0], [0.0, 0.0, 25.0]], "adsorbate": ["N -0.38 -0.29 2.25", "H -0.39 0.62 2.70", "H -1.20 -0.81 2.55", "H 0.45 -0.77 2.59"], "nearest_atoms_of_the_slab": ["Mo 0.00 0.00 0.00", "O -3.06 -1.68 1.05", "O 1.56 0.96 1.07", "O 2.34 -1.68 1.05", "Mo -2.59 -0.06 -0.11", "Mo -1.67 -2.64 -0.10", "Mo 0.93 -2.52 -0.17", "O 0.54 3.45 1.03", "Mo -0.87 2.62 -0.17", "O -3.99 0.88 1.03", "Mo 2.87 -0.05 -0.09", "O -2.19 -4.26 1.03"]}}, "as_the_other_functionals_relaxed_it": {"rev-vdW-DF2": {"lattice_longer_by_percent": 0.1, "bond_from_its_N_to_Mo_ang": 2.31}, "vdW-DF2": {"lattice_longer_by_percent": 2.7, "bond_from_its_N_to_Mo_ang": 2.4}, "RPBE": {"lattice_longer_by_percent": 1.0, "bond_from_its_N_to_Mo_ang": 2.37}}, "orbital_levels_from_the_vacuum_eV": {"about": "An empty level within 1.2 eV of the vacuum is left out.", "r²SCAN+rVV10": {"free_adsorbate": {"highest_filled": -6.49}}}, "runs_below": "They are those on the slab with its adsorbate, and any that ran out of memory. The references' had like inputs, and are left out with their warnings. The first steps were stopped after six on purpose, which the DFT code can call a failure.", "run_times": ["relaxations with a learned potential, and not DFT (76 atoms): 14 s on one shared H100.", "search for poses with the learned potential PET-MAD-S 1.6.0 and D3 (76 atoms): 1,050 s on 16 vCPUs (AMD EPYC).", "r²SCAN+rVV10 first steps from several poses in the DFT code, 3 runs (76 atoms): 1,323 to 1,866 s each on 8 vCPUs (AMD EPYC).", "r²SCAN+rVV10 relaxation, 2 runs (76 atoms): 435 to 458 s each on 8 vCPUs (AMD EPYC).", "r²SCAN+rVV10 forces at displaced structures, for vibrations, in the DFT code (76 atoms): 3,284 s on 8 vCPUs (AMD EPYC).", "run in the DFT code that needed more memory, 2 runs: 398 to 453 s each on 8 vCPUs (AMD EPYC).", "r²SCAN+rVV10 single point (76 atoms): 394 s on 16 vCPUs (AMD EPYC).", "rev-vdW-DF2 relaxation (76 atoms): 431 s on 8 vCPUs (AMD EPYC).", "rev-vdW-DF2 single point (76 atoms): 100 s on 8 vCPUs (AMD EPYC).", "vdW-DF2 relaxation (76 atoms): 434 s on 8 vCPUs (AMD EPYC).", "vdW-DF2 single point (76 atoms): 150 s on 8 vCPUs (AMD EPYC).", "RPBE relaxation (76 atoms): 290 s on 8 vCPUs (AMD EPYC).", "RPBE single point (76 atoms): 120 s on 8 vCPUs (AMD EPYC)."]}